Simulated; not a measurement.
{"formula": "Sn(IO3)4", "space_group": "P-1", "property": "point defect", "of": {"defect": "Cl on O's site", "site": ["O", "2i", 0.2672, 0.1377, 0.5533]}, "method": {"name": "HSE06 supercell at one k-point, with the atoms held where r²SCAN+rVV10 left them after a search in PBEsol, and corrected for its size", "program": "VASP 6.6.1, with our DFT code for the band gap and the permittivities, and pydefect 0.10.1 for the correction"}, "notes": ["Only the nearest neighbours are listed, so longer bonds may be left out.", "The remaining notes are on the crystal's structure and ground state.", "The gap in r²SCAN+rVV10 is typically 20 to 30% too narrow, by our tests."], "caution": "Some of these results are doubtful; see the notes after them.", "structure": {"cell": {"a": 5.054, "b": 6.196, "c": 8.338, "alpha": 88.43, "beta": 88.81, "gamma": 89.26}, "sites": [["Sn", "1a", 0, 0, 0], ["I", "2i", 0.0142, 0.2946, 0.6544], ["I", "2i", 0.4969, 0.2293, 0.2598], ["O", "2i", 0.1435, 0.2515, 0.8605], ["O", "2i", 0.1585, 0.563, 0.6209], ["O", "2i", 0.2143, 0.0563, 0.2], ["O", "2i", 0.2672, 0.1377, 0.5533], ["O", "2i", 0.3057, 0.7996, 0.9261], ["O", "2i", 0.3479, 0.4818, 0.2094]], "relaxed_in": "r²SCAN+rVV10", "starting_structure": "a measured one from the Crystallography Open Database"}, "values": {"host_band_gap_eV": 4.21, "stable_charges": [1, -1], "transition_levels": [{"charges": "+1/-1", "above_valence_band_eV": 2.61, "below_conduction_band_eV": 1.6}]}, "ground_state": {"method": "r²SCAN+rVV10", "program": "our DFT code", "energy_above_hull_meV_per_atom": 4, "magnetic_order": "none"}, "notes_on_the_results": {"notes": ["Charges from +1 to −1 were calculated, in a supercell of 68 atoms whose images lie 10.3 Å apart. There, at one mean-value k-point, away from Γ, VASP relaxed 13 defect structures with PBEsol, and then, with r²SCAN+rVV10, the best at each charge that the defect held. A relaxation stops, often at its first step in the second functional, once it is predicted to gain under 4 meV more in the first or 8 meV in the second, and that gain is counted. One that runs out of steps may have up to 50 meV left. The size correction (after Kumagai and Oba) uses a static permittivity of 8.3 to 13.5 by axis. Of three sites it is on the one that is lowest at a charge of +1, by 0.18 and 0.89 eV in PBEsol. Its other charges were started only there, and on another site its levels may differ. Of the six sites that O has, only three were calculated.", "VASP then ran HSE06 on three of the defect's structures and on the perfect cell, with the atoms held. Those are the states that were stable in r²SCAN or might become so, and the hybrid hasn't tested any other charge. The valence-band top is the perfect cell's highest level, moved by r²SCAN's step from its k-point to the true top, and the gap of 4.2 eV is HSE06's by our DFT code. These values leave out spin–orbit coupling, which narrows the ground state's gap by 0.04 eV.", "As the Fermi level rises through the gap, the defect's charge goes from +1 to −1. (+1/−1) lies 2.61 eV above the valence-band top and 1.60 eV below the conduction-band bottom. It takes more than one electron at once (negative U), and there the charge 0 lies 0.38 eV higher.", "Counting from the valence-band top, the study from r²SCAN+rVV10's energies, in the same gap, has (+1/−1) at 2.57 eV.", "At a charge of +1, it has 2 I at 2.47 to 2.96 Å and 2 O at 2.98 Å, where O had 2 I at 1.81 to 2.74 Å and 2 O at 2.73 to 3.02 Å. At a charge of −1, it has 4 I at 2.78 to 3.29 Å and 7 O at 2.96 to 3.33 Å, where O had 3 I at 1.81 to 2.97 Å and 7 O at 2.73 to 3.37 Å, and lies 0.3 Å off the site, and one I atom has moved 1.6 Å away from the defect's site.", "At a charge of 0, HSE06 leaves a force of 0.7 eV/Å, net of any in the perfect cell, on an atom of a localised state that misses being stable by 0.38 eV, so that state might gain up to some tenths of an eV by relaxing.", "HSE06 often makes so wide a gap too narrow, by a few tenths of an eV or, in the widest, by over 2 eV, so levels may lie further from one edge or both than is given, and one just inside the true gap may be missed."], "on_the_method": {"known_error": "Twenty donors' levels were 0.13 eV from measured ones on average, but the eight deeper than 0.1 eV were 0.3 off and the worst 1.2."}}, "run_times": {"this_property": ["Our DFT code, r²SCAN single point (17 atoms, 36 k-points): 15 s on 4 vCPUs (AMD EPYC).", "Our DFT code, r²SCAN single point (17 atoms, 144 k-points): 12 s on 16 vCPUs (AMD EPYC).", "Our DFT code, r²SCAN single point with band energies, 3 runs (17 atoms, 36 k-points): from 8 s (bands at 30 k-points) to 17 s (bands at 131 k-points) on 16 vCPUs (AMD EPYC), summing to 35 s.", "Our DFT code, HSE06 single point with band energies (17 atoms, 24 k-points, bands at 5 k-points): 77 s on 16 vCPUs (AMD EPYC).", "Our DFT code, r²SCAN single point with band energies (17 atoms, 72 k-points, bands at 4 k-points): 8 s on 16 vCPUs (AMD EPYC).", "Our DFT code, r²SCAN DFPT Γ-point phonons, permittivity and Born charges with their ground state (17 atoms, 36 k-points, further k-points of its own for the field's response): 36 s on 16 vCPUs (AMD EPYC).", "pydefect, finite-size charge corrections, 14 runs: 2 to 3 s each on 4 vCPUs (Intel Xeon), summing to 29 s.", "Its runs, timed or not, include those on the perfect crystal, and the semilocal search for the defect's structures."]}}